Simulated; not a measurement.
{"formula": "VSb2F8", "space_group": "C2/c", "property": "Bader charges", "method": {"name": "r²SCAN+U (U = 1 eV on V), with Bader's analysis of the density", "program": "our DFT code", "known_error": "In our tests on over 100 crystals, our DFT code's and VASP's mean charges of an element differed by 0.01 e in the median, and by about 0.3 e at most, in perchlorates, where our DFT code's match a calculation with all the electrons."}, "notes": ["Sites are numbered by element in the order of the structure's list, and are given only where an element's atoms differ by 0.05 e or more.", "A Bader charge is not an oxidation state: in a salt it's usually smaller, and in an alloy it also counts how the atoms share the space.", "Our own script averages the atoms' charges, and gives any maximum of the density on a bond between two like atoms of a non-metal or metalloid to those atoms.", "The values leave out spin–orbit coupling.", "The remaining notes are on the crystal's structure and ground state.", "In our tests on five chlorides and bromides, the gap in r²SCAN with a U was up to 1.5 eV too narrow. We have tested no fluoride, whose gap may be several eV too narrow.", "r²SCAN+U can choose the wrong magnetic order, or give one to a crystal that really has none."], "caution": "The crystal's structure or ground state is in some doubt; see the notes after the results.", "values": {"mean_charges_e": {"V": 1.63, "Sb": 2.22, "F": -0.76}, "charges_of_unlike_sites_e": {"F1": -0.78, "F2": -0.75, "F3": -0.71, "F4": -0.79}, "mean_basin_volumes_Å3": {"V": 10.5, "Sb": 20.7, "F": 16.0}}, "structure": {"cell": {"a": 11.784, "b": 8.091, "c": 10.721, "beta": 129.26}, "sites": [["V", "4e", 0, 0.0818, 0.25], ["Sb", "8f", 0.1669, 0.2112, 0.646], ["F", "8f", 0.0164, 0.0947, 0.9002], ["F", "8f", 0.0192, 0.2536, 0.4113], ["F", "8f", 0.1071, 0.393, 0.7032], ["F", "8f", 0.2238, 0.1007, 0.3803]], "relaxed_in": "r²SCAN+U (U = 1 eV on V)", "starting_structure": "a calculated one from the Alexandria database"}, "ground_state": {"method": "r²SCAN+U", "program": "our DFT code", "energy_above_hull_meV_per_atom": 107, "magnetic_order": "ferromagnetic", "kind_of_order_is_decided_in_this_method": false}, "notes_on_the_results": {"notes": ["The basins leave out 9% of the cell, where the density is under 0.001 electrons per bohr³.", "The remaining notes are on the crystal's structure and ground state.", "The crystal's relaxation moved far from the starting structure.", "The magnetic order is undecided, since the lowest states are too close to rank with confidence."]}, "run_times": {"this_property": ["Our DFT code, r²SCAN+U single point with Bader charges (22 atoms, 120 k-points, spin-polarised): 41 s on 16 vCPUs (AMD EPYC)."]}}